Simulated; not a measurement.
{"formula": "MgCdS2", "space_group": "C2/m", "property": "electric field gradients and quadrupole couplings", "method": {"name": "r²SCAN", "program": "dft", "known_error": "In our tests on 74 crystals, 83 quadrupole couplings of various elements lay typically 10% from the measured ones, and within 25% four times in five, though small ones can be far off."}, "notes": ["The gradients are for atoms at rest. Vzz is the tensor's principal value of largest size. A coupling is the size of eQVzz/h, for the isotope's tabulated quadrupole moment Q (Stone, IAEA, INDC(NDS)-0833, 2021). A site's number counts its element's sites in the structure's order.", "The remaining notes are on the crystal's structure and ground state.", "The gap in r²SCAN is typically 20 to 30% too narrow, by our tests."], "caution": "The crystal's structure or ground state is in some doubt; see the notes after the results.", "structure": {"cell": {"a": 13.36, "b": 4.352, "c": 7.514, "beta": 123.77}, "sites": [["Mg", "4i", 0.1261, 0, 0.4573], ["Cd", "4i", 0.3753, 0, 0.0395], ["S", "4i", 0.1158, 0, 0.779], ["S", "4i", 0.3664, 0, 0.6948]], "relaxed_in": "r²SCAN", "starting_structure": "a calculated one from the Alexandria database"}, "values": {"sites": {"Mg": {"Vzz_1e21_V_per_m2": 0.56, "asymmetry": 0.42, "Vzz_axis": "towards a neighbouring S", "isotope": "25Mg", "quadrupole_coupling_size_MHz": 2.71, "highest_NQR_line_MHz": 0.788}, "Cd": {"Vzz_1e21_V_per_m2": 9.18, "asymmetry": 0.12}, "S1": {"Vzz_1e21_V_per_m2": 4.35, "asymmetry": 0.71, "isotope": "33S", "quadrupole_coupling_size_MHz": 7.3, "highest_NQR_line_MHz": 3.94}, "S2": {"Vzz_1e21_V_per_m2": 4.12, "asymmetry": 0.16, "isotope": "33S", "quadrupole_coupling_size_MHz": 6.91, "highest_NQR_line_MHz": 3.47}}}, "ground_state": {"method": "r²SCAN", "program": "dft", "energy_above_hull_meV_per_atom": 74, "magnetic_order": "none"}, "notes_on_the_results": {"notes": ["The remaining notes are on the crystal's structure and ground state.", "Another structure of this formula, one built by analogy in space group P-4m2, lies 56 meV per atom below the crystal."]}, "run_times": {"this_property": ["r²SCAN single point with electric field gradients (8 atoms, 225 k-points): 12 s on 4 vCPUs (AMD EPYC)."]}}